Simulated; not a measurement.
{"formula": "La2ScPt3Ga4", "space_group": "P-4m2", "property": "Bader charges", "method": {"name": "r²SCAN, with Bader's analysis of the density", "program": "our DFT code", "known_error": "In our tests on over 100 crystals, our DFT code's and VASP's mean charges of an element differed by 0.01 e in the median, and by about 0.3 e at most, in perchlorates, where our DFT code's match a calculation with all the electrons."}, "notes": ["Sites are numbered by element in the order of the structure's list, and are given only where an element's atoms differ by 0.05 e or more.", "A Bader charge is not an oxidation state: in a salt it's usually smaller, and in an alloy it also counts how the atoms share the space.", "Our own script averages the atoms' charges, and gives any maximum of the density on a bond between two like atoms of a non-metal or metalloid to those atoms.", "Electrons between the atoms, as in an electride, count as an atom's unless the density has a maximum there.", "The values leave out spin–orbit coupling."], "values": {"mean_charges_e": {"La": 1.59, "Sc": 1.48, "Pt": -1.56, "Ga": 0.0}, "charges_of_unlike_sites_e": {"Pt1": -1.63, "Pt2": -1.52, "Ga1": 0.44, "Ga2": 0.46, "Ga3": -0.45}, "mean_basin_volumes_Å3": {"La": 21.9, "Sc": 12.2, "Pt": 26.5, "Ga": 17.1}}, "structure": {"cell": {"a": 4.267, "c": 11.187}, "sites": [["La", "2g", 0, 0.5, 0.2638], ["Sc", "1a", 0, 0, 0], ["Pt", "1b", 0.5, 0.5, 0], ["Pt", "2g", 0, 0.5, 0.6251], ["Ga", "1c", 0.5, 0.5, 0.5], ["Ga", "1d", 0, 0, 0.5], ["Ga", "2g", 0, 0.5, 0.8479]], "relaxed_in": "r²SCAN", "starting_structure": "a calculated one from the Alexandria database"}, "ground_state": {"method": "r²SCAN", "program": "our DFT code", "energy_above_hull_meV_per_atom": 98, "magnetic_order": "none"}, "run_times": {"this_property": ["Our DFT code, r²SCAN single point with Bader charges (10 atoms, 432 k-points): 39 s on 4 vCPUs (AMD EPYC)."]}}